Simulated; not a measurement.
{"formula": "K4I2O9", "space_group": "P6_3/mmc", "property": "shifts of the vibrations at Γ with pressure", "method": {"name": "harmonic modes at Γ, from force constants by perturbation theory in r²SCAN, in cells with 2% less and more volume, with the shape and atoms relaxed", "program": "The DFT code, with our own scripts for the modes and their slopes", "known_error": "In our tests on 14 insulators without moments, half of 62 measured slopes, all under 10 cm⁻¹ per GPa, were met within 0.4, and nine in ten within 1.1."}, "notes": ["A Grüneisen parameter is −d ln ν/d ln V, and a slope is that times the frequency over the bulk modulus, both at zero pressure and 0 K.", "A line whose frequency is imaginary or zero is given no shift.", "Under 50 cm⁻¹ neither a Grüneisen parameter nor a slope counts as a value, since a small error in the forces can change them much.", "In our tests, two codes' Grüneisen parameters differed by up to 0.15 for lines above 170 cm⁻¹, and mostly by up to 0.4 for those from 90 to 150, and none under 90 was compared. For a line near 90 cm⁻¹ that pressure softens fast, they were −5.9 and −4.4.", "Polar modes are taken at their transverse frequencies.", "A negative frequency is an imaginary one.", "The values leave out spin–orbit coupling.", "The remaining notes are on the crystal's structure and ground state.", "The gap in r²SCAN is typically 20 to 30% too narrow, by our tests."], "caution": "Some of these results are doubtful; see the notes after them.", "values": {"highest_mode_slope_cm-1_per_GPa": null, "highest_mode_gruneisen_parameter": null, "least_gruneisen_parameter_of_modes_from_50_cm-1": null, "modes": [{"frequency_cm-1": -57, "symmetry": "A2g", "allowed_in": "neither Raman nor infrared", "gruneisen_parameter": null, "slope_cm-1_per_GPa": null, "kinetic_energy_and_motion": "O 100%; turns I₂O₉ groups"}, {"frequency_cm-1": -51, "symmetry": "B1u", "allowed_in": "neither Raman nor infrared", "gruneisen_parameter": null, "slope_cm-1_per_GPa": null, "kinetic_energy_and_motion": "O 100%; turns I₂O₉ groups"}, {"frequency_cm-1": -23, "symmetry": "E1g", "allowed_in": "Raman", "gruneisen_parameter": null, "slope_cm-1_per_GPa": null, "kinetic_energy_and_motion": "O 65%, I 31%; turns I₂O₉ groups"}, {"frequency_cm-1": 13, "symmetry": "E2u", "allowed_in": "neither Raman nor infrared", "gruneisen_parameter": null, "slope_cm-1_per_GPa": null, "kinetic_energy_and_motion": "O 57%, I 36%; turns I₂O₉ groups"}, {"frequency_cm-1": 22, "symmetry": "B1g", "allowed_in": "neither Raman nor infrared", "gruneisen_parameter": null, "slope_cm-1_per_GPa": null, "kinetic_energy_and_motion": "K 78%"}, {"frequency_cm-1": 34, "symmetry": "A2u", "allowed_in": "infrared", "gruneisen_parameter": null, "slope_cm-1_per_GPa": null, "kinetic_energy_and_motion": "K 85%"}, {"frequency_cm-1": 43, "symmetry": "E2g", "allowed_in": "Raman", "gruneisen_parameter": null, "slope_cm-1_per_GPa": null, "kinetic_energy_and_motion": "I 47%, O 29%, K 24%; shifts I₂O₉ groups"}, {"frequency_cm-1": 62, "symmetry": "A1g", "allowed_in": "Raman", "gruneisen_parameter": null, "slope_cm-1_per_GPa": null, "kinetic_energy_and_motion": "K 99%"}, {"frequency_cm-1": 78, "symmetry": "B2u", "allowed_in": "neither Raman nor infrared", "gruneisen_parameter": null, "slope_cm-1_per_GPa": null, "kinetic_energy_and_motion": "K 100%"}, {"frequency_cm-1": 82, "symmetry": "B1g", "allowed_in": "neither Raman nor infrared", "gruneisen_parameter": null, "slope_cm-1_per_GPa": null, "kinetic_energy_and_motion": "I 48%, K 33%, O 19%; shifts I₂O₉ groups"}, {"frequency_cm-1": 87, "symmetry": "E2u", "allowed_in": "neither Raman nor infrared", "gruneisen_parameter": null, "slope_cm-1_per_GPa": null, "kinetic_energy_and_motion": "K 90%"}, {"frequency_cm-1": 95, "symmetry": "E1g", "allowed_in": "Raman", "gruneisen_parameter": null, "slope_cm-1_per_GPa": null, "kinetic_energy_and_motion": "K 94%"}, {"frequency_cm-1": 98, "symmetry": "E1u", "allowed_in": "infrared", "gruneisen_parameter": null, "slope_cm-1_per_GPa": null, "kinetic_energy_and_motion": "K 81%"}, {"frequency_cm-1": 100, "symmetry": "E2g", "allowed_in": "Raman", "gruneisen_parameter": null, "slope_cm-1_per_GPa": null, "kinetic_energy_and_motion": "K 82%"}, {"frequency_cm-1": 103, "symmetry": "A2u", "allowed_in": "infrared", "gruneisen_parameter": null, "slope_cm-1_per_GPa": null, "kinetic_energy_and_motion": "K 92%"}, {"frequency_cm-1": 106, "symmetry": "B1g", "allowed_in": "neither Raman nor infrared", "gruneisen_parameter": null, "slope_cm-1_per_GPa": null, "kinetic_energy_and_motion": "K 87%"}, {"frequency_cm-1": 115, "symmetry": "B2g", "allowed_in": "neither Raman nor infrared", "gruneisen_parameter": null, "slope_cm-1_per_GPa": null, "kinetic_energy_and_motion": "O 100%; bends I₂O₉ groups"}, {"frequency_cm-1": 116, "symmetry": "E1u", "allowed_in": "infrared", "gruneisen_parameter": null, "slope_cm-1_per_GPa": null, "kinetic_energy_and_motion": "K 97%"}, {"frequency_cm-1": 118, "symmetry": "E2g", "allowed_in": "Raman", "gruneisen_parameter": null, "slope_cm-1_per_GPa": null, "kinetic_energy_and_motion": "K 92%"}, {"frequency_cm-1": 119, "symmetry": "A1u", "allowed_in": "neither Raman nor infrared", "gruneisen_parameter": null, "slope_cm-1_per_GPa": null, "kinetic_energy_and_motion": "O 100%; bends I₂O₉ groups"}, {"frequency_cm-1": 145, "symmetry": "E2u", "allowed_in": "neither Raman nor infrared", "gruneisen_parameter": null, "slope_cm-1_per_GPa": null, "kinetic_energy_and_motion": "K 75%, O 17%"}, {"frequency_cm-1": 154, "symmetry": "E1u", "allowed_in": "infrared", "gruneisen_parameter": null, "slope_cm-1_per_GPa": null, "kinetic_energy_and_motion": "K 64%, O 36%"}, {"frequency_cm-1": 176, "symmetry": "E2g", "allowed_in": "Raman", "gruneisen_parameter": null, "slope_cm-1_per_GPa": null, "kinetic_energy_and_motion": "O 96%; bends I₂O₉ groups"}, {"frequency_cm-1": 184, "symmetry": "B2u", "allowed_in": "neither Raman nor infrared", "gruneisen_parameter": null, "slope_cm-1_per_GPa": null, "kinetic_energy_and_motion": "K 84%"}, {"frequency_cm-1": 185, "symmetry": "E1g", "allowed_in": "Raman", "gruneisen_parameter": null, "slope_cm-1_per_GPa": null, "kinetic_energy_and_motion": "I 54%, O 44%; bends I₂O₉ groups"}, {"frequency_cm-1": 188, "symmetry": "E1u", "allowed_in": "infrared", "gruneisen_parameter": null, "slope_cm-1_per_GPa": null, "kinetic_energy_and_motion": "O 66%, K 30%; bends I₂O₉ groups"}, {"frequency_cm-1": 193, "symmetry": "A2u", "allowed_in": "infrared", "gruneisen_parameter": null, "slope_cm-1_per_GPa": null, "kinetic_energy_and_motion": "K 92%"}, {"frequency_cm-1": 201, "symmetry": "E2u", "allowed_in": "neither Raman nor infrared", "gruneisen_parameter": null, "slope_cm-1_per_GPa": null, "kinetic_energy_and_motion": "I 41%, O 31%, K 27%"}, {"frequency_cm-1": 232, "symmetry": "A2g", "allowed_in": "neither Raman nor infrared", "gruneisen_parameter": null, "slope_cm-1_per_GPa": null, "kinetic_energy_and_motion": "O 100%; bends I₂O₉ groups"}, {"frequency_cm-1": 232, "symmetry": "B1u", "allowed_in": "neither Raman nor infrared", "gruneisen_parameter": null, "slope_cm-1_per_GPa": null, "kinetic_energy_and_motion": "O 100%; bends I₂O₉ groups"}, {"frequency_cm-1": 262, "symmetry": "A1g", "allowed_in": "Raman", "gruneisen_parameter": null, "slope_cm-1_per_GPa": null, "kinetic_energy_and_motion": "I 57%, O 43%; bends I₂O₉ groups"}, {"frequency_cm-1": 275, "symmetry": "B2u", "allowed_in": "neither Raman nor infrared", "gruneisen_parameter": null, "slope_cm-1_per_GPa": null, "kinetic_energy_and_motion": "I 50%, O 34%, K 16%; bends I₂O₉ groups"}, {"frequency_cm-1": 307, "symmetry": "E2u", "allowed_in": "neither Raman nor infrared", "gruneisen_parameter": null, "slope_cm-1_per_GPa": null, "kinetic_energy_and_motion": "O 99%; bends I₂O₉ groups"}, {"frequency_cm-1": 313, "symmetry": "E1g", "allowed_in": "Raman", "gruneisen_parameter": null, "slope_cm-1_per_GPa": null, "kinetic_energy_and_motion": "O 99%; bends I₂O₉ groups"}, {"frequency_cm-1": 325, "symmetry": "E1u", "allowed_in": "infrared", "gruneisen_parameter": null, "slope_cm-1_per_GPa": null, "kinetic_energy_and_motion": "O 96%; bends I₂O₉ groups"}, {"frequency_cm-1": 331, "symmetry": "E2g", "allowed_in": "Raman", "gruneisen_parameter": null, "slope_cm-1_per_GPa": null, "kinetic_energy_and_motion": "O 96%; bends I₂O₉ groups"}, {"frequency_cm-1": 361, "symmetry": "A2u", "allowed_in": "infrared", "gruneisen_parameter": null, "slope_cm-1_per_GPa": null, "kinetic_energy_and_motion": "O 77%, I 22%; bends I₂O₉ groups"}, {"frequency_cm-1": 399, "symmetry": "B1g", "allowed_in": "neither Raman nor infrared", "gruneisen_parameter": null, "slope_cm-1_per_GPa": null, "kinetic_energy_and_motion": "O 89%; bends I₂O₉ groups"}, {"frequency_cm-1": 424, "symmetry": "A1g", "allowed_in": "Raman", "gruneisen_parameter": null, "slope_cm-1_per_GPa": null, "kinetic_energy_and_motion": "O 66%, I 33%; bends I₂O₉ groups"}, {"frequency_cm-1": 424, "symmetry": "B2u", "allowed_in": "neither Raman nor infrared", "gruneisen_parameter": null, "slope_cm-1_per_GPa": null, "kinetic_energy_and_motion": "O 67%, I 32%; bends I₂O₉ groups"}, {"frequency_cm-1": 440, "symmetry": "E2g", "allowed_in": "Raman", "gruneisen_parameter": null, "slope_cm-1_per_GPa": null, "kinetic_energy_and_motion": "O 85%; bends I₂O₉ groups"}, {"frequency_cm-1": 440, "symmetry": "E1u", "allowed_in": "infrared", "gruneisen_parameter": null, "slope_cm-1_per_GPa": null, "kinetic_energy_and_motion": "O 85%; bends I₂O₉ groups"}, {"frequency_cm-1": 448, "symmetry": "E2u", "allowed_in": "neither Raman nor infrared", "gruneisen_parameter": null, "slope_cm-1_per_GPa": null, "kinetic_energy_and_motion": "O 97%; stretches I–O antisymmetrically"}, {"frequency_cm-1": 448, "symmetry": "E1g", "allowed_in": "Raman", "gruneisen_parameter": null, "slope_cm-1_per_GPa": null, "kinetic_energy_and_motion": "O 97%; stretches I–O antisymmetrically"}, {"frequency_cm-1": 537, "symmetry": "A2u", "allowed_in": "infrared", "gruneisen_parameter": null, "slope_cm-1_per_GPa": null, "kinetic_energy_and_motion": "O 89%; stretches I–O"}, {"frequency_cm-1": 555, "symmetry": "E1u", "allowed_in": "infrared", "gruneisen_parameter": null, "slope_cm-1_per_GPa": null, "kinetic_energy_and_motion": "O 92%; stretches I–O"}, {"frequency_cm-1": 555, "symmetry": "E2g", "allowed_in": "Raman", "gruneisen_parameter": null, "slope_cm-1_per_GPa": null, "kinetic_energy_and_motion": "O 92%; stretches I–O"}, {"frequency_cm-1": 590, "symmetry": "B1g", "allowed_in": "neither Raman nor infrared", "gruneisen_parameter": null, "slope_cm-1_per_GPa": null, "kinetic_energy_and_motion": "O 87%; stretches I–O"}, {"frequency_cm-1": 648, "symmetry": "A1g", "allowed_in": "Raman", "gruneisen_parameter": null, "slope_cm-1_per_GPa": null, "kinetic_energy_and_motion": "O 100%; stretches I–O symmetrically"}, {"frequency_cm-1": 649, "symmetry": "B2u", "allowed_in": "neither Raman nor infrared", "gruneisen_parameter": null, "slope_cm-1_per_GPa": null, "kinetic_energy_and_motion": "O 100%; stretches I–O symmetrically"}, {"frequency_cm-1": 791, "symmetry": "A2u", "allowed_in": "infrared", "gruneisen_parameter": null, "slope_cm-1_per_GPa": null, "kinetic_energy_and_motion": "O 95%; stretches I–O symmetrically"}, {"frequency_cm-1": 794, "symmetry": "E1g", "allowed_in": "Raman", "gruneisen_parameter": null, "slope_cm-1_per_GPa": null, "kinetic_energy_and_motion": "O 89%; stretches I–O antisymmetrically"}, {"frequency_cm-1": 795, "symmetry": "E2g", "allowed_in": "Raman", "gruneisen_parameter": null, "slope_cm-1_per_GPa": null, "kinetic_energy_and_motion": "O 88%; stretches I–O antisymmetrically"}, {"frequency_cm-1": 796, "symmetry": "E2u", "allowed_in": "neither Raman nor infrared", "gruneisen_parameter": null, "slope_cm-1_per_GPa": null, "kinetic_energy_and_motion": "O 89%; stretches I–O antisymmetrically"}, {"frequency_cm-1": 796, "symmetry": "E1u", "allowed_in": "infrared", "gruneisen_parameter": null, "slope_cm-1_per_GPa": null, "kinetic_energy_and_motion": "O 87%; stretches I–O antisymmetrically"}, {"frequency_cm-1": 817, "symmetry": "B1g", "allowed_in": "neither Raman nor infrared", "gruneisen_parameter": null, "slope_cm-1_per_GPa": null, "kinetic_energy_and_motion": "O 92%; stretches I–O symmetrically"}, {"frequency_cm-1": 822, "symmetry": "A1g", "allowed_in": "Raman", "gruneisen_parameter": null, "slope_cm-1_per_GPa": null, "kinetic_energy_and_motion": "O 91%; stretches I–O symmetrically"}, {"frequency_cm-1": 823, "symmetry": "B2u", "allowed_in": "neither Raman nor infrared", "gruneisen_parameter": null, "slope_cm-1_per_GPa": null, "kinetic_energy_and_motion": "O 91%; stretches I–O symmetrically"}], "bulk_modulus_GPa": 34, "percent_change_of_axes_for_1_percent_of_volume": {"a": 0.19, "c": 0.62}}, "structure": {"cell": {"a": 6.102, "c": 15.942}, "sites": [["K", "2a", 0, 0, 0], ["K", "2b", 0, 0, 0.25], ["K", "4f", "1/3", "2/3", 0.1104], ["I", "4f", "1/3", "2/3", 0.6595], ["O", "6h", 0.5315, 0.063, 0.25], ["O", "12k", 0.1828, 0.3656, 0.6066]], "relaxed_in": "r²SCAN", "starting_structure": "a measured one from the Crystallography Open Database"}, "ground_state": {"method": "r²SCAN", "program": "dft", "energy_above_hull_meV_per_atom": 0, "magnetic_order": "none"}, "notes_on_the_results": {"notes": ["The line at 22 cm⁻¹ moves too unevenly on the two sides to have a single slope. Squeezing and stretching give Grüneisen parameters of 3.79 and −6.28. Any other figure for such a line is the mean of the two sides', and counts as no value.", "The line at 13 cm⁻¹ would turn imaginary within the range of volume, so its slope holds only close to the relaxed crystal.", "An imaginary frequency means that in r²SCAN the crystal would distort along that vibration. Moving the atoms along the vibration at 57i cm⁻¹ would lower the space group to P6_3/m.", "No shift counts as a value, since the structure is unstable as calculated.", "Its harmonic spectrum, by frozen waves, has a mode of 57i cm⁻¹ at Γ, so the crystal may distort at 0 K, and all of this is for the undistorted structure."]}, "run_times": {"this_property": ["r²SCAN relaxation in a fixed cell, 7 runs (30 atoms, 108 k-points): from 10 s (1 step) to 35 s (6 steps) on 16 vCPUs (AMD EPYC), summing to 2.6 min.", "r²SCAN DFPT Γ-point phonons with their ground state, 3 runs (30 atoms, 50 k-points): 2.2 to 3.2 min each on 16 vCPUs (Intel Xeon), summing to 8.7 min.", "Together these used 3.0 vCPU-hours."]}}